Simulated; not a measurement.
{"formula": "Cs3PbZn2F9", "space_group": "P-3m1", "property": "relaxed structure and formation energy", "method": {"name": "r²SCAN", "program": "dft", "known_error": "On oxides and halides in our tests, it missed measured formation enthalpies by 0.07 eV per atom and volumes by 1% on average. Its competing phases and elements may have used any of our builds. Put on one zero, their energies agreed within 0.13 meV per atom in nine of ten, but about one magnetic run in fifty ended in another state."}, "notes": ["A learned potential took the relaxation's first steps, and DFT finished it. No distortion of lower symmetry was looked for, except any that an order of spins or orbitals brings, so the crystal may be unstable against one.", "The values with spin–orbit coupling rest on a further run, with no atom moved. All the others leave it out. In our tests on four compounds of Pb, formation energies lay 0.12 eV per atom below measured enthalpies on average without the coupling, and 0.03 below with it.", "The hull is built from a list of measured and predicted phases of these elements, in the same method. Most of those were relaxed by a learned potential and then loosely by DFT, which in a few left the potential's cell as it was.", "Without spin–orbit coupling, which lowers free atoms of Tl, Pb, Bi and Po, the cohesive energy is too high.", "A label such as Cs1 counts that element's sites, in the structure's order.", "The formation energy is relative to bcc Cs, fcc Pb, hcp Zn and F₂ molecules.", "Our list of phases has no other structure of this formula, so none was compared.", "Without spin–orbit coupling, the gap in r²SCAN of a halide of Tl or Pb is typically about 10% too narrow.", "With spin–orbit coupling a gap in r²SCAN is usually too narrow, so it needn't be nearer the real one than the gap without."], "structure": {"cell": {"a": 6.202, "c": 7.662}, "sites": [["Cs", "1a", 0, 0, 0], ["Cs", "2d", "1/3", "2/3", 0.3271], ["Pb", "1b", 0, 0, 0.5], ["Zn", "2d", "1/3", "2/3", 0.851], ["F", "3e", 0.5, 0, 0], ["F", "6i", 0.1815, 0.8185, 0.6914]], "relaxed_in": "r²SCAN", "before_relaxation": {"source": "a calculated one from the Alexandria database", "space_group": "P-3m1", "cell": {"a": 6.307, "c": 7.791}, "sites": [["Cs", "1a", 0, 0, 0], ["Cs", "2d", "1/3", "2/3", 0.3241], ["Pb", "1b", 0, 0, 0.5], ["Zn", "2d", "1/3", "2/3", 0.848], ["F", "3e", 0.5, 0, 0], ["F", "6i", 0.1804, 0.8196, 0.6896]]}}, "values": {"formation_energy_eV_per_atom": -2.756, "energy_above_hull_meV_per_atom": 17, "cohesive_energy_eV_per_atom": 3.8, "band_gap_eV": 4.55, "gap_is_direct": false, "least_direct_gap_eV": 5.43, "density_g_per_cm3": 5.91, "volume_Å3_per_atom": 17.01, "magnetic_order": "none", "formation_energy_with_spin_orbit_eV_per_atom": -2.731, "band_gap_with_spin_orbit_eV": 4.06, "least_direct_gap_with_spin_orbit_eV": 4.65, "dimensions_of_bonding": 3, "is_polar": false, "nearest_neighbours_Å": {"Zn–F": 2.04, "Pb–F": 2.44, "Cs–F": 3.06}, "neighbours": {"Cs1": "12 F (6 at 3.06 and 6 at 3.10 Å) [CsF₁₂ cuboctahedron]", "Cs2": "12 F (3 at 3.08, 6 at 3.11 and 3 at 3.23 Å) [CsF₁₂ cuboctahedron]", "Pb": "6 F at 2.44 Å [PbF₆ octahedron]", "Zn": "6 F (3 at 2.04 and 3 at 2.12 Å) [ZnF₆ octahedron, angles 88 to 94°]", "F1": "2 Zn at 2.12 Å (180° apart) and 4 Cs (2 at 3.08 and 2 at 3.10 Å)", "F2": "1 Zn at 2.04 Å, 1 Pb at 2.44 Å (Zn–F–Pb 180°) and 4 Cs (1 at 3.06, 2 at 3.11 and 1 at 3.23 Å)"}, "shortest_distances_of_other_pairs_Å": {"Cs–Zn": 3.65, "Cs–Pb": 3.82}, "lowest_mixture_of_other_formulas": [{"formula": "Cs4Zn3F10", "space_group": "Cmce", "share_of_atoms": 0.567, "formation_energy_eV_per_atom": -2.819, "structure_is_from": "the Materials Project"}, {"formula": "Cs2PbZnF6", "space_group": "Fm-3m", "share_of_atoms": 0.333, "formation_energy_eV_per_atom": -2.76, "structure_is_from": "Alexandria"}, {"formula": "PbF2", "space_group": "Fm-3m", "share_of_atoms": 0.1, "formation_energy_eV_per_atom": -2.557, "structure_is_from": "the Materials Project"}], "energy_above_that_mixture_meV_per_atom": 17}, "notes_on_the_results": {"notes": ["Through its 6 F, Pb shares corners with 6 Zn. Through its 6 F, Zn shares corners with 3 Pb and 3 Zn (Zn–F–Zn 180°). That count leaves out Cs.", "No moments survive from a start with parallel spins.", "The band gap is indirect, from H to A. The least direct gap lies at M."]}, "run_times": {"relaxation_and_ground_state": ["The learned potential PET-MAD, first guess at the structure, which DFT may not use (15 atoms): 10 s on 4 vCPUs (AMD EPYC).", "r²SCAN single point, 3 runs (15 atoms): from 9 s (36 k-points) to 17 s (36 k-points, spin-polarised) on 4 vCPUs (Intel Xeon), summing to 39 s.", "r²SCAN relaxation (15 atoms, 36 k-points, 5 steps): 13 s on 4 vCPUs (Intel Xeon).", "r²SCAN single point with band energies, 2 runs (15 atoms, 36 k-points): 14 s (bands at 14 k-points) and 17 s (bands at 39 k-points) on 4 vCPUs (Intel Xeon).", "r²SCAN+SOC single point with band energies, 2 runs (15 atoms, 36 k-points): 7 s (bands at 10 k-points) and 11 s (with a search for the band edges over many further k-points) on 16 vCPUs (Intel Xeon).", "Together these used 11 vCPU-minutes."]}}